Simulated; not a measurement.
{"formula": "PrYbS3", "space_group": "Cmcm", "property": "electronic permittivity and Born charges", "method": {"name": "HSE06 perturbation theory, with the ions held, on the structure from r²SCAN, in its magnetic order and averaged over that order's domains", "program": "our DFT code", "known_error": "In our tests of HSE06 on 15 magnetic insulators, beside four in which it gave no value or didn't finish, the electronic permittivity was typically 6% from the measured one, and no crystal's mean error was much over 10%, except in two compounds of Eu, whose values were 20 and 51% too high, but no tested crystal had 4f in the core."}, "notes": ["HSE06, or a U, can also open a gap in a crystal that is really a metal, and an insulator's response then doesn't apply to it.", "The structure's stability wasn't tested in HSE06.", "The remaining notes are on the crystal's structure and ground state.", "Pr is calculated as trivalent, with its 4f electrons held in the core, so their moment and levels are left out. Its PAW file is pslibrary's, regenerated with an added f projector that was set by agreement with VASP.", "r²SCAN binds trivalent Yb too weakly, by about 0.6 eV for each Yb atom beyond its usual error, and divalent YbCl₂ by 0.4, in our tests against measurement. It also puts Yb's filled 4f levels too high, which narrows the gap of a compound of divalent Yb or closes it.", "The ground state's values with spin–orbit coupling are our DFT code's without it, plus the changes that VASP finds in r²SCAN, since our DFT code can't add it with our PAW files that hold 4f electrons in the core.", "r²SCAN can give a metal moments that are too large, or that the real one lacks, and can choose the wrong order."], "caution": "Some of these results are doubtful; see the notes after them.", "structure": {"cell": {"a": 3.918, "b": 12.61, "c": 9.549}, "sites": [["Pr", "4c", 0, 0.2531, 0.25], ["Yb", "4a", 0, 0, 0], ["S", "4c", 0, 0.915, 0.25], ["S", "8f", 0, 0.3574, 0.5644]], "relaxed_in": "r²SCAN", "starting_structure": "a calculated one from the Materials Project"}, "values": {"electronic_permittivity": null, "refractive_index": null, "principal_refractive_indices": null, "birefringence": null, "reflectance_below_the_gap": null, "electronic_polarisability_Å3_per_formula_unit": null, "electronic_permittivity_tensor": null, "born_charges_e": null}, "ground_state": {"method": "r²SCAN", "program": "our DFT code", "energy_above_hull_meV_per_atom": 16, "magnetic_order_without_the_4f_moments_of_Pr": "antiferromagnetic"}, "notes_on_the_results": {"notes": ["The numbers that follow are only as calculated, and are too unsure to count as results. The response to a field didn't converge with the k-points of our usual mesh, and a run on a finer one gave no result.", "Electronic permittivity ε∞, with the ions held: 6.56 along a, 6.19 along b and 6.21 along c, with a mean of 6.32. Well below the gap and above the vibrations, the mean gives a refractive index of 2.514, and the birefringence is 0.073.", "Born charges in e, as means over directions: Pr +3.99, Yb +3.85 (principal values +3.24, +4.08 and +4.24), S1 −2.57 (principal values −2.91, −2.64 and −2.15), S2 −2.64 (principal values −3.15, −3.00 and −1.76).", "The crystal has no gap in r²SCAN, and a separate run found one of 1.54 eV in HSE06. The moments change markedly in HSE06: one on Yb is 0.97 μB and has turned over, against 0.72 μB in r²SCAN. That gap is without spin–orbit coupling, which could narrow or close it.", "Where the gap without exact exchange is narrow or closed, as it is here, HSE06's electronic permittivity can be far off.", "The remaining notes are on the crystal's structure and ground state.", "With an open 4f shell on Yb, the crystal may really have a gap: in our tests r²SCAN left none in NaYbS₂, to which HSE06 gave 2.2 eV."]}, "run_times": {"this_property": ["Our DFT code, HSE06 single point (20 atoms, 20 k-points, spin-polarised): 75 min on 16 vCPUs (Intel Xeon).", "Our DFT code, HSE06 DFPT permittivity and Born charges with their ground state, with its SCF unconverged (20 atoms, 20 k-points, spin-polarised): 2.1 min on 32 vCPUs (Intel Xeon).", "Our DFT code, HSE06 DFPT permittivity and Born charges with their ground state (20 atoms, 20 k-points, spin-polarised): 3.3 h on 32 vCPUs (Intel Xeon).", "Our DFT code, PBEsol+U single point, 4 runs (20 atoms, spin-polarised): from 91 s (15 k-points, light settings) to 4.8 min (20 k-points) on 4 vCPUs, summing to 11 min.", "Our DFT code, PBEsol+U single point, 5 runs (20 atoms, spin-polarised): from 64 s (15 k-points, light settings) to 8.0 min (240 k-points) on 16 vCPUs, summing to 14 min.", "Our DFT code, PBEsol+U single point (20 atoms, 240 k-points, spin-polarised): 15 min on 32 vCPUs (Intel Xeon).", "Our DFT code, PBEsol+U search for the lowest filling of the orbitals (20 atoms, 6 k-points, spin-polarised, light settings): 5.3 min on 16 vCPUs (Intel Xeon).", "Our DFT code, PBEsol+U search for the lowest filling of the orbitals (20 atoms, 6 k-points, spin-polarised, light settings): 59 s on 4 vCPUs (Intel Xeon).", "Our DFT code, PBEsol+U single point with band energies, 3 runs (20 atoms, 240 k-points, spin-polarised): from 3.0 min to 21 min (both of those: bands at 11 k-points) on 16 vCPUs, summing to 32 min.", "Our DFT code, PBEsol+U single point with band energies (20 atoms, 240 k-points, bands at 154 k-points, spin-polarised): 14 min on 32 vCPUs (Intel Xeon).", "Our DFT code, HSE06 DFPT permittivity and Born charges with their ground state, unfinished (20 atoms, 81 k-points, spin-polarised): 13 h on 32 vCPUs (Intel Xeon).", "Together these used 562 vCPU-hours."]}}